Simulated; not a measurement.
{"formula": "Ta5Rh", "space_group": "Cmmm", "property": "relaxed structure and formation energy", "method": {"name": "r²SCAN", "program": "dft", "known_error": "On alloys and other crystals with few anions or none in our tests, it missed measured formation enthalpies by 0.05 eV per atom and volumes by 1.5% on average. Its competing phases and elements may have used any of our builds. Put on one zero, their energies agreed within 0.13 meV per atom in nine of ten, but about one magnetic run in fifty ended in another state."}, "notes": ["A learned potential took the relaxation's first steps, and DFT finished it. No distortion of lower symmetry was looked for, except any that an order of spins or orbitals brings, so the crystal may be unstable against one.", "The values with spin–orbit coupling rest on a further run, with no atom moved. All the others leave it out.", "The hull is built from a list of measured and predicted phases of these elements, in the same method. Most of those were relaxed by a learned potential and then loosely by DFT, which in a few left the potential's cell as it was.", "In our tests the cohesive energies of 22 transition metals missed by 0.4 eV per atom on average, and a compound carries its elements' errors in proportion.", "The states at the Fermi level are averaged over about 0.1 eV.", "A label such as Ta1 counts that element's sites, in the structure's order.", "The formation energy is relative to bcc Ta and fcc Rh."], "values": {"formation_energy_eV_per_atom": -0.215, "energy_above_hull_meV_per_atom": 32, "cohesive_energy_eV_per_atom": 7.75, "band_gap_eV": 0.0, "states_at_fermi_level_per_eV_per_atom": 0.65, "unenhanced_sommerfeld_coefficient_mJ_per_K2_per_mol_of_atoms": 1.52, "density_g_per_cm3": 16.24, "volume_Å3_per_atom": 17.17, "magnetic_order": "none", "formation_energy_with_spin_orbit_eV_per_atom": -0.219, "band_gap_with_spin_orbit_eV": 0.0, "states_at_fermi_level_with_spin_orbit_per_eV_per_atom": 0.65, "dimensions_of_bonding": 3, "is_polar": false, "nearest_neighbours_Å": {"Ta–Rh": 2.76, "Ta–Ta": 2.8}, "neighbours": {"Ta1": "10 Ta (4 at 2.80, 4 at 3.20 and 2 at 3.28 Å) and 4 Rh at 2.83 Å", "Ta2": "12 Ta (8 at 2.80 to 2.83 and 4 at 3.27 to 3.28 Å) and 2 Rh at 3.24 Å", "Ta3": "2 Rh at 2.76 Å and 12 Ta at 2.83 to 3.28 Å", "Rh": "12 Ta (4 at 2.76, 4 at 2.83 and 4 at 3.24 Å) and 2 Rh at 3.28 Å"}, "lowest_mixture_of_other_formulas": [{"formula": "Ta3Rh", "space_group": "Pm-3n", "share_of_atoms": 0.667, "formation_energy_eV_per_atom": -0.364, "structure_is_by_analogy": true}, {"formula": "Ta", "space_group": "P-42_1m", "share_of_atoms": 0.333, "formation_energy_eV_per_atom": -0.01, "lies_below_the_elements_reference": true, "structure_is_from": "the Materials Project"}], "energy_above_that_mixture_meV_per_atom": 31}, "structure": {"cell": {"a": 3.275, "b": 13.636, "c": 4.614}, "sites": [["Ta", "2a", 0, 0, 0], ["Ta", "4i", 0, 0.3333, 0], ["Ta", "4j", 0, 0.1631, 0.5], ["Rh", "2c", 0.5, 0, 0.5]], "relaxed_in": "r²SCAN", "before_relaxation": {"source": "a calculated one from the Alexandria database", "space_group": "Cmmm", "cell": {"a": 3.29, "b": 13.729, "c": 4.638}, "sites": [["Ta", "2a", 0, 0, 0], ["Ta", "4i", 0, 0.3331, 0], ["Ta", "4j", 0, 0.1636, 0.5], ["Rh", "2c", 0.5, 0, 0.5]]}}, "notes_on_the_results": {"notes": ["The crystal lies 32 meV per atom above another structure of this formula, one from Alexandria in space group C2/m. That structure has a formation energy of −0.247 eV per atom and 17.2 Å³ per atom, and is listed with 6 atoms in its primitive cell. On its own mesh of k-points, that structure's gap is zero in r²SCAN.", "No lower state came from starting with parallel spins."]}, "run_times": {"relaxation_and_ground_state": ["The learned potential PET-MAD, first guess at the structure, which DFT may not use (6 atoms): 11 s on 4 vCPUs (AMD EPYC).", "r²SCAN single point, 5 runs (6 atoms): from 8 s (135 k-points, spin-polarised) to 16 s (900 k-points) on 4 vCPUs, summing to 55 s.", "r²SCAN relaxation (6 atoms, 360 k-points, 6 steps): 17 s on 4 vCPUs (AMD EPYC).", "r²SCAN relaxation (6 atoms, 900 k-points, 5 steps): 10 s on 16 vCPUs (AMD EPYC).", "r²SCAN single point with band energies (6 atoms, 450 k-points, bands at 358 k-points): 7 s on 16 vCPUs (AMD EPYC).", "r²SCAN single point with density of states (6 atoms, 300 k-points, 2,400-point k-mesh for the density of states): 9 s on 16 vCPUs (AMD EPYC).", "r²SCAN+SOC single point with density of states (6 atoms, 300 k-points, 2,400-point k-mesh for the density of states): 21 s on 16 vCPUs (AMD EPYC).", "Together these used 18 vCPU-minutes."]}}